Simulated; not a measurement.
{"formula": "SrAu6Zn", "space_group": "P4/mmm", "property": "orbital make-up of the electronic states", "method": {"name": "r²SCAN, with Löwdin's projections of the states", "program": "our DFT code", "known_error": "In our tests on 61 crystals, our DFT code and VASP agreed within 0.05 eV on a centre and 1 point on a share nine times in ten, but another choice of orbitals often changes a share by 10 to 60% of itself, and typically moves a centre by 0.1 eV, or by 0.3 for an early metal's d and 0.7 for a metal's p."}, "notes": ["Our DFT code projects the states on free atoms' orbitals, made orthogonal by Löwdin's method, and our own script averages over energy, so counts and shares are approximate.", "A shell's centre is the mean energy of the middle 80% of its filled states, over all its element's atoms, and its marks are the means around their 10% and 90% points. Its count includes its share of the bonds, so a formally empty shell has one too.", "In our tests against measurement (in arXiv:1505.05245 and arXiv:2007.11150), r²SCAN put the d states of Zn and Cd 1.6 to 3.2 eV too high.", "Energies are from the Fermi level, and states are counted down to −12 eV, or −17 for Zn 3d. A shell may have gaps between its marks, so its centre is a mean and needn't be a level. Weight in a distant band can pull a mark far out, and the centre too.", "Densities of states are of both spins, and are converged to about 5%, except beside narrow peaks and in dips. Those at the Fermi level are averaged over about 0.1 eV, so beside a steep edge they take in its tail.", "The empty d shell of Sr is projected on for the shares, and not for the counts.", "The d shell of Sr is wide enough to take in part of the neighbours' states, so its weight at the Fermi level can be too high.", "These states are calculated without spin–orbit coupling, which would split Au 5d."], "caution": "Some of these results are doubtful; see the notes after them.", "structure": {"cell": {"a": 4.095, "c": 9.914}, "sites": [["Sr", "1a", 0, 0, 0], ["Au", "2h", 0.5, 0.5, 0.1352], ["Au", "4i", 0, 0.5, 0.3344], ["Zn", "1b", 0, 0, 0.5]], "relaxed_in": "r²SCAN", "starting_structure": "a calculated one from the Alexandria database"}, "values": {"filled_shells": {"Au 5d": {"electrons_per_atom": 9.8, "centre_eV": -4.53, "lower_mark_eV": -6.1, "upper_mark_eV": -2.9}, "Zn 3d": {"electrons_per_atom": 10.0, "centre_eV": -7.76, "lower_mark_eV": -8.0, "upper_mark_eV": -6.5}}, "states_at_the_fermi_level_per_eV_per_atom": 0.36, "mean_states_per_eV_per_atom_in_ranges_from_the_fermi_level": {"−1.5 to 0 eV": 0.23, "−0.3 to 0 eV": 0.27, "0 to 0.3 eV": 0.49, "0 to 1.5 eV": 0.35}, "shares_at_the_fermi_level_percent": {"Au 5d": 19, "Sr 4d": 15, "the rest": 65}, "states_at_the_fermi_level_per_eV_per_atom_of_its_element": {"Sr 4d": 0.44, "Au 5d": 0.094, "Zn 3d": 0.006}}, "ground_state": {"method": "r²SCAN", "program": "our DFT code", "energy_above_hull_meV_per_atom": 75, "magnetic_order": "none"}, "notes_on_the_results": {"notes": ["Within 1.5 eV of the Fermi level the density of states, per eV and atom and averaged over about 0.1 eV, is highest (0.51) at +0.20 eV. Within 1.5 eV of the Fermi level it is lowest (0.19) at −0.55 eV.", "The rest of the states lies in shells that aren't named, such as most elements' outer s, or in no orbital, as between the atoms. At the Fermi level it is so large that the named shells are a poor description. Most metals' empty p shells aren't projected on, so their neighbours' counts and shares take in part of that weight."]}, "run_times": {"this_property": ["Our DFT code, r²SCAN single point with density of states, 2 runs (8 atoms, 324 k-points, 1,792-point k-mesh for the density of states): 8 to 21 s each on 16 vCPUs.", "Of these, the runs added for the analysis of the shells (methods run: r²SCAN) used 5.6 vCPU-minutes.", "Of these, the runs added for the analysis of the Fermi level (methods run: r²SCAN) used 2.1 vCPU-minutes.", "A calculation may also rest on runs that weren't added for it."]}}